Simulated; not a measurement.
{"formula": "Bi4GeS7", "space_group": "Cm", "property": "piezoelectric response", "method": {"name": "r²SCAN+rVV10, from the Berry phases and stresses of strained cells, the Born charges and the vibrations at Γ, at 0 K, with the response to a field in r²SCAN", "program": "dft", "known_error": "In our tests of r²SCAN on three crystals like wurtzite, d₃₃ was 2 to 20% from the measured one, and a soft crystal's coefficients, or those whose electrons' and atoms' parts largely cancel, can be much further off."}, "notes": ["The values leave out spin–orbit coupling.", "The remaining notes are on the crystal's structure and ground state.", "The ground state's two gaps alone don't show whether spin–orbit coupling has inverted the bands.", "Without spin–orbit coupling, the gap in r²SCAN+rVV10 of a compound of Pb, Bi or Po can be far wider than the real one, as it is in PbTe and Bi₂Te₃.", "With spin–orbit coupling a gap in r²SCAN+rVV10 is usually too narrow, unless the bands are inverted, so it needn't be nearer the real one than the gap without."], "caution": "The crystal's structure or ground state is in some doubt; see the notes after the results.", "values": {"largest_longitudinal_e_C_per_m2": null, "largest_longitudinal_d_pC_per_N": null, "largest_shear_d_pC_per_N": null, "size_of_hydrostatic_d_pC_per_N": null, "largest_longitudinal_g_mV_m_per_N": null, "largest_thickness_coupling_k2_percent": null, "largest_shear_thickness_coupling_k2_percent": null, "largest_clamped_film_e31f_C_per_m2": null, "largest_harvesting_figure_GPa": null, "e_C_per_m2": null, "d_pC_per_N": null}, "structure": {"cell": {"a": 12.954, "b": 3.948, "c": 11.982, "beta": 105.05}, "sites": [["Bi", "2a", 0, 0, 0], ["Bi", "2a", 0.1419, 0, 0.426], ["Bi", "2a", 0.3061, 0, 0.1527], ["Bi", "2a", 0.6611, 0, 0.7484], ["Ge", "2a", 0.8962, 0, 0.5712], ["S", "2a", 0.0243, 0, 0.7722], ["S", "2a", 0.2789, 0, 0.6389], ["S", "2a", 0.3456, 0, 0.9436], ["S", "2a", 0.5272, 0, 0.5316], ["S", "2a", 0.662, 0, 0.0276], ["S", "2a", 0.7525, 0, 0.3532], ["S", "2a", 0.9615, 0, 0.2131]], "relaxed_in": "r²SCAN+rVV10", "starting_structure": "a calculated one from the Alexandria database"}, "ground_state": {"method": "r²SCAN+rVV10", "program": "dft", "energy_above_hull_meV_per_atom": 49, "magnetic_order": "none"}, "notes_on_the_results": {"notes": ["No reliable coefficients were found. A vibration at Γ is imaginary, at 48i cm⁻¹, so in r²SCAN+rVV10 the crystal would distort, unless zero-point motion or heat holds it. The response to a strain is given only at a minimum. That vibration's kinetic energy is 51% S and 47% Ge. Moving the atoms along the vibration at 48i cm⁻¹ would lower the space group to P1.", "The remaining notes are on the crystal's structure and ground state.", "The crystal's relaxation moved far from the starting structure.", "The crystal's strongest bonds, judged by their lengths, formed layers before its relaxation, and now form a three-dimensional network."]}, "run_times": {"this_property": ["r²SCAN+rVV10 finite-difference Γ-point phonons with their ground state (12 atoms, 80 k-points): 2.8 min on 16 vCPUs (AMD EPYC).", "r²SCAN DFPT permittivity and Born charges with their ground state (12 atoms, 80 k-points, 540-point k-mesh for the density and further k-points of its own for the field's response): 2.3 min on 16 vCPUs (AMD EPYC).", "Together these used 80 vCPU-minutes."]}}